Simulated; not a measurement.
{"formula": "YAg2Ga2", "space_group": "P4/nmm", "property": "relaxed structure and formation energy", "method": {"name": "r²SCAN", "program": "dft", "known_error": "On alloys and other crystals with few anions or none in our tests, it missed measured formation enthalpies by 0.05 eV per atom and volumes by 1.5% on average. Its competing phases and elements may have used any of our builds. Put on one zero, their energies agreed within 0.13 meV per atom in nine of ten, but about one magnetic run in fifty ended in another state."}, "notes": ["A learned potential took the relaxation's first steps, and DFT finished it. No distortion of lower symmetry was looked for, except any that an order of spins or orbitals brings, so the crystal may be unstable against one.", "The hull is built from a list of measured and predicted phases of these elements, in the same method. Most of those were relaxed by a learned potential and then loosely by DFT, which in a few left the potential's cell as it was.", "In our tests the cohesive energies of 22 transition metals missed by 0.4 eV per atom on average, and a compound carries its elements' errors in proportion.", "The states at the Fermi level are averaged over about 0.1 eV.", "A label such as Ag1 counts that element's sites, in the structure's order.", "The formation energy is relative to hcp Y (ferromagnetic in r²SCAN, unlike the real metal; the moments lower that metal by about 40 meV per Y atom), fcc Ag and α-Ga.", "Our list of phases has no other structure of this formula, so none was compared."], "values": {"formation_energy_eV_per_atom": -0.349, "energy_above_hull_meV_per_atom": 115, "cohesive_energy_eV_per_atom": 3.46, "band_gap_eV": 0.0, "states_at_fermi_level_per_eV_per_atom": 0.47, "unenhanced_sommerfeld_coefficient_mJ_per_K2_per_mol_of_atoms": 1.1, "density_g_per_cm3": 7.5, "volume_Å3_per_atom": 19.67, "magnetic_order": "none", "dimensions_of_bonding": 3, "is_polar": false, "nearest_neighbours_Å": {"Ag–Ga": 2.48, "Y–Ga": 3.21}, "neighbours": {"Y": "8 Ga (4 at 3.21 and 4 at 3.50 Å) and 8 Ag (4 at 3.22 and 4 at 3.49 Å)", "Ag1": "4 Ga at 2.61 Å, 4 Ag at 2.97 Å and 4 Y at 3.49 Å [distorted cuboctahedron]", "Ag2": "5 Ga (1 at 2.48 and 4 at 2.61 Å) and 4 Y at 3.22 Å", "Ga1": "4 Ag at 2.61 Å, 4 Ga at 2.97 Å and 4 Y at 3.50 Å [distorted cuboctahedron]", "Ga2": "5 Ag (1 at 2.48 and 4 at 2.61 Å) and 4 Y at 3.21 Å"}, "lowest_mixture_of_other_formulas": [{"formula": "YGa2", "space_group": "P6/mmm", "share_of_atoms": 0.6, "formation_energy_eV_per_atom": -0.773, "structure_is_from": "the Materials Project"}, {"formula": "Ag", "share_of_atoms": 0.4}], "energy_above_that_mixture_meV_per_atom": 115}, "structure": {"origin_choice": 2, "cell": {"a": 4.197, "c": 11.164}, "sites": [["Y", "2c", 0.25, 0.25, 0.2492], ["Ag", "2a", 0.75, 0.25, 0], ["Ag", "2c", 0.25, 0.25, 0.6383], ["Ga", "2b", 0.75, 0.25, 0.5], ["Ga", "2c", 0.25, 0.25, 0.8607]], "relaxed_in": "r²SCAN", "before_relaxation": {"source": "a calculated one from the Open Quantum Materials Database", "space_group": "P4/nmm", "origin_choice": 2, "cell": {"a": 4.261, "c": 11.174}, "sites": [["Y", "2c", 0.25, 0.25, 0.2478], ["Ag", "2a", 0.75, 0.25, 0], ["Ag", "2c", 0.25, 0.25, 0.6378], ["Ga", "2b", 0.75, 0.25, 0.5], ["Ga", "2c", 0.25, 0.25, 0.8612]]}}, "notes_on_the_results": {"notes": ["No lower state came from starting with parallel or opposed spins."]}, "run_times": {"relaxation_and_ground_state": ["The learned potential PET-MAD, first guess at the structure, which DFT may not use (10 atoms): 14 s on 4 vCPUs (AMD EPYC).", "r²SCAN single point, 8 runs (10 atoms): from 12 s (50 k-points, spin-polarised) to 37 s (196 k-points, spin-polarised, light settings) on 4 vCPUs (Intel Xeon), summing to 2.6 min.", "r²SCAN single point, 4 runs (20 atoms, spin-polarised, light settings): from 14 s (98 k-points) to 28 s (108 k-points) on 16 vCPUs (Intel Xeon), summing to 81 s.", "r²SCAN relaxation (10 atoms, 196 k-points, 7 steps): 28 s on 4 vCPUs (Intel Xeon).", "r²SCAN relaxation (10 atoms, 432 k-points, 7 steps): 16 s on 16 vCPUs (Intel Xeon).", "r²SCAN single point with band energies (10 atoms, 256 k-points, bands at 121 k-points): 12 s on 16 vCPUs (Intel Xeon).", "Together these used 42 vCPU-minutes."]}}